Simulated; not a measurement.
{"formula": "TmAu3", "space_group": "Pmmn", "property": "relaxed structure and ground state", "method": {"name": "revPBE+D3", "program": "our DFT code", "in_general": "The crystal is relaxed with density functional theory in our DFT code, a plane-wave PAW code, using revPBE+D3, with spin. That is revPBE, a GGA functional, with the D3(BJ) correction for dispersion forces. DFT starts from a learned potential's guess (PET-MAD or PET-OMat) where that lies near the starting structure, and from the starting structure too where the guess goes far. A few collinear magnetic orders are tried wherever a moment survives, and the relaxation keeps the starting symmetry unless such an order lowers it. All this is at 0 K, for perfectly ordered crystals, without zero-point energy, spin–orbit coupling or a Hubbard U.", "caveats": ["Holding 4f in the core can leave false steps in formation energy against La and Lu, which keep it in the valence. We haven't measured them in revPBE+D3. A frozen 4f shell overstates the lanthanides' contraction. In our r²SCAN tests against measured cells, insulators' volumes were typically 2% too large with Pr or Nd and 1 to 2% too small with Dy to Tm, against 0.5% too large with Y, La or Lu.", "Our PAW files hold the 4f electrons of Tm in the core, as those of a trivalent ion, so its 4f moments and levels are left out unless a method treats that shell by name."]}, "notes": ["Tm is calculated as trivalent, with its 4f electrons held in the core, so their moment and levels are left out. Its PAW file is pslibrary's, regenerated by Quantum ESPRESSO 7.5's atomic code with an added f projector that was set by agreement with VASP.", "Holding 4f in the core can leave false steps in formation energy against La and Lu, which keep it in the valence. We haven't measured them in revPBE+D3. A frozen 4f shell overstates the lanthanides' contraction. In our r²SCAN tests against measured cells, insulators' volumes were typically 2% too large with Pr or Nd and 1 to 2% too small with Dy to Tm, against 0.5% too large with Y, La or Lu."], "values": {"volume_Å3_per_atom": 18.55, "density_g_per_cm3": 17.0, "formation_energy_eV_per_atom": -0.728, "band_gap_eV": 0.0, "magnetic_order_without_4f_moments": "none"}, "structure": {"origin_choice": 2, "cell": {"a": 4.914, "b": 5.955, "c": 5.071}, "sites": [["Tm", "2a", 0.25, 0.25, 0.1567], ["Au", "2b", 0.25, 0.75, 0.1641], ["Au", "4e", 0.25, 0.5036, 0.6621]], "relaxed_in": "revPBE+D3", "starting_structure": "a calculated one from the Materials Project", "before_relaxation": {"space_group": "Pmmn", "origin_choice": 2, "cell": {"a": 4.958, "b": 6.078, "c": 5.097}, "sites": [["Tm", "2a", 0.25, 0.25, 0.1543], ["Au", "2b", 0.25, 0.75, 0.1644], ["Au", "4e", 0.25, 0.5051, 0.6612]]}}, "notes_on_the_results": {"notes": ["Relaxed TmAu₃: space group Pmmn, 8 atoms in the primitive cell, 18.55 Å³ per atom, 17.00 g/cm³", "Neighbours: Tm has 12 Au at 2.93 to 3.01 Å [anticuboctahedron]. Au1 has 8 Au (2 at 2.92, 2 at 2.94 and 4 at 3.02 Å) and 4 Tm (2 at 2.95 and 2 at 2.98 Å) [anticuboctahedron]. Au2 has 8 Au at 2.92 to 3.02 Å and 4 Tm (1 at 2.93, 1 at 2.97 and 2 at 3.01 Å) [anticuboctahedron].", "Formation energy: −0.728 eV per atom, from hcp Tm (space group P6_3/mmc) and fcc Au (space group Fm-3m).", "Magnetism: no moments. No lower state came from starting with parallel spins. Tm's 4f moment is left out, since its 4f electrons are held in the core.", "Band gap (revPBE+D3): none, so it is a metal. The density of states at the Fermi level, averaged over about 0.1 eV, is 0.33 per eV per atom."]}, "run_times": {"this_calculation": ["The learned potential PET-OMat, first guess at the structure, which DFT may not use (8 atoms): 9 s on 4 vCPUs (AMD EPYC).", "Our DFT code, revPBE+D3 single point, 5 runs (8 atoms): from 4 s (200 k-points, light settings) to 14 s (200 k-points, spin-polarised, light settings) on 4 vCPUs (AMD EPYC), summing to 42 s.", "Our DFT code, revPBE+D3 relaxation (8 atoms, 240 k-points, 8 steps): 45 s on 4 vCPUs (AMD EPYC).", "Our DFT code, revPBE+D3 relaxation (8 atoms, 588 k-points, 6 steps): 23 s on 16 vCPUs (AMD EPYC).", "Our DFT code, revPBE+D3 single point with band energies (8 atoms, 300 k-points, bands at 270 k-points): 20 s on 4 vCPUs (AMD EPYC).", "s-dftd3, D3 dispersion energies at several volumes (8 atoms): 1 s on 4 vCPUs (AMD EPYC).", "Together these used 14 vCPU-minutes."]}}